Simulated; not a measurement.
{"material": "amorphous Co₇₉P₂₁", "nominal_atomic_percent": {"Co": 79.0, "P": 21.0}, "how_its_cells_were_made": "The learned potential PET-OMat-S 1.0 cooled 4 melts of about 100 atoms (starting temperature 1500 to 1700 K) at 17 to 18 K/ps, with its pressure corrected to DFT's, to 45% of their starting temperature, and then to 300 K in a few ps. VASP, in r²SCAN at one k-point, with collinear spin from a ferromagnetic start, then relaxed each glass's atoms and volume at 0 K. So fast a quench leaves more disorder than a real glass has, and the composition may really crystallise or unmix.", "cell": "Number 3 of 4. One cell's values scatter about the glass's.", "atoms_in_the_cell": {"Co": 79, "P": 21}, "structure": {"method": "A learned potential's quench, relaxed in r²SCAN by VASP.", "cubic_cell_side_angstrom": 10.267, "positions_angstrom": {"Co": [[9.51, 5.36, 8.0], [5.23, 4.06, 7.88], [3.2, 4.45, 6.5], [0.96, 3.36, 6.82], [9.69, 6.99, 0.29], [2.35, 6.43, 4.17], [1.2, 8.82, 0.63], [6.02, 8.73, 1.55], [1.49, 2.1, 2.65], [7.59, 1.05, 8.72], [5.47, 0.28, 7.47], [2.67, 0.51, 1.41], [3.92, 7.33, 2.3], [7.26, 6.2, 8.7], [1.14, 7.19, 8.8], [2.51, 2.39, 5.05], [8.43, 2.02, 2.58], [2.78, 3.34, 8.85], [7.63, 8.97, 7.69], [0.18, 8.83, 3.07], [10.13, 0.57, 1.54], [8.06, 9.65, 3.09], [8.62, 4.73, 10.24], [2.21, 0.23, 4.04], [7.57, 5.75, 4.39], [1.18, 8.45, 5.22], [6.49, 2.23, 6.41], [3.53, 5.14, 1.18], [1.69, 9.75, 8.85], [4.39, 9.84, 2.84], [7.6, 0.26, 0.86], [9.6, 4.84, 5.61], [2.89, 10.16, 6.52], [5.27, 0.76, 0.96], [7.51, 3.57, 8.58], [9.95, 3.25, 1.33], [0.67, 0.92, 5.87], [7.56, 8.17, 10.14], [3.86, 6.88, 6.4], [10.25, 3.41, 9.1], [7.19, 2.62, 0.61], [0.0, 9.06, 7.31], [7.79, 4.46, 2.23], [1.17, 5.25, 0.12], [5.67, 4.55, 10.19], [1.34, 4.59, 2.71], [1.22, 6.15, 6.34], [3.93, 1.93, 3.01], [3.58, 8.57, 4.6], [8.87, 2.83, 6.81], [3.82, 4.39, 3.7], [5.94, 8.11, 3.78], [9.3, 9.48, 5.2], [5.73, 5.78, 2.43], [8.19, 7.12, 2.35], [6.22, 3.11, 3.8], [3.94, 2.64, 0.6], [7.49, 4.89, 6.68], [1.43, 6.87, 1.98], [5.55, 2.11, 9.11], [3.84, 9.03, 0.46], [10.11, 1.18, 8.15], [5.44, 4.98, 5.63], [5.15, 7.03, 10.13], [1.33, 1.61, 10.13], [6.8, 9.73, 5.39], [0.07, 2.84, 4.39], [4.64, 0.66, 5.04], [10.18, 6.55, 4.03], [4.0, 2.12, 7.16], [9.06, 7.11, 6.23], [5.86, 9.6, 9.5], [3.66, 0.74, 9.22], [6.3, 0.83, 3.12], [3.43, 5.76, 8.78], [6.51, 7.19, 6.16], [8.15, 1.43, 4.79], [3.91, 8.56, 8.36], [9.48, 9.61, 9.55]], "P": [[9.77, 5.51, 1.95], [9.11, 7.53, 8.47], [1.56, 4.47, 4.84], [4.99, 8.84, 6.26], [4.62, 2.96, 5.26], [9.19, 1.68, 10.15], [2.31, 8.8, 2.64], [5.28, 3.64, 1.94], [4.58, 6.46, 4.3], [8.24, 3.61, 4.39], [7.03, 6.21, 0.69], [1.95, 1.54, 7.77], [8.06, 7.9, 4.46], [1.44, 5.02, 8.21], [10.13, 0.71, 3.75], [2.13, 8.11, 7.12], [1.99, 3.43, 0.94], [5.31, 6.27, 7.86], [8.47, 0.53, 6.78], [2.76, 7.06, 0.17], [9.15, 8.85, 1.31]]}}, "density": {"method": "The volume that VASP's r²SCAN gave after the learned potential's quench.", "known_error": "Against 31 measured amorphous metals it was 3% high on average, and its root-mean-square error in a change was 9%.", "g_per_cm3": 8.14}}